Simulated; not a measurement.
{"formula": "AlSb2Se2Cl4", "space_group": "P-1", "property": "band gap", "method": {"name": "HSE06, without phonons or spin–orbit coupling, but for the values that name the coupling", "program": "dft", "known_error": "In our tests on 150 semiconductors to which it gave 1 to 4 eV, HSE06 missed the measured gap by 0.3 eV on average, and was up to about 1 eV too narrow in ionic ones."}, "notes": ["HSE06's band edges were sought on its k-mesh, at points where the ground state's bands lie at or near their edges, and where its own levels pointed to a narrower gap. So a place that symmetry doesn't fix is usually taken from those bands, and is only rough.", "The change that spin–orbit coupling makes to the gap is from HSE06 made self-consistent with it.", "In our tests on 16 gaps under 4 eV, HSE06 with the coupling was 0.2 eV narrower than measured on average, and it can be 1 eV narrower in an ionic crystal.", "Coordinates of k are in the reciprocal axes of the conventional cell."], "structure": {"cell": {"a": 9.108, "b": 11.259, "c": 11.51, "alpha": 68.23, "beta": 78.08, "gamma": 73.24}, "sites": [["Al", "2i", 0.1018, 0.1811, 0.4766], ["Al", "2i", 0.1848, 0.6806, 0.9515], ["Sb", "2i", 0.2895, 0.5609, 0.493], ["Sb", "2i", 0.34, 0.9839, 0.932], ["Sb", "2i", 0.4285, 0.1457, 0.6733], ["Sb", "2i", 0.4315, 0.3723, 0.8394], ["Se", "2i", 0.2288, 0.3482, 0.7214], ["Se", "2i", 0.3518, 0.7844, 0.262], ["Se", "2i", 0.3716, 0.1476, 0.0394], ["Se", "2i", 0.4894, 0.6006, 0.6008], ["Cl", "2i", 0.0095, 0.8376, 0.991], ["Cl", "2i", 0.1151, 0.8262, 0.5619], ["Cl", "2i", 0.1059, 0.3852, 0.4251], ["Cl", "2i", 0.1078, 0.0934, 0.6777], ["Cl", "2i", 0.1044, 0.5806, 0.86], ["Cl", "2i", 0.2736, 0.5416, 0.1223], ["Cl", "2i", 0.3007, 0.0961, 0.3739], ["Cl", "2i", 0.3746, 0.7599, 0.8294]], "relaxed_in": "r²SCAN+rVV10", "starting_structure": "a calculated one from the Materials Project"}, "values": {"band_gap_eV": 1.72, "gap_type": "indirect", "valence_top_at": "zone-boundary point k = (0, 0.5, 0)", "conduction_bottom_at": "zone-boundary point k = (0, 0.5, 0.5)", "least_direct_gap_eV": 1.83, "least_direct_gap_at": "near k = (0.07, −0.33, 0.29)", "band_gap_with_spin_orbit_eV": 1.61, "least_direct_gap_with_spin_orbit_eV": 1.7}, "ground_state": {"method": "r²SCAN+rVV10", "program": "dft", "energy_above_hull_meV_per_atom": 0, "band_gap_eV": 1.3, "band_gap_with_spin_orbit_eV": 1.21, "magnetic_order": "none"}, "notes_on_the_results": {"notes": ["At their nearest, the two edges' k-points lie 0.30 Å⁻¹ apart."]}, "run_times": {"this_property": ["HSE06 single point with band energies, 2 runs (36 atoms, 4 k-points): 37 s (bands at 3 k-points) and 56 s (bands at 8 k-points) on 32 vCPUs (Intel Xeon).", "HSE06+SOC single point with band energies (36 atoms, 4 k-points, bands at 3 k-points): 5.2 min on 32 vCPUs (Intel Xeon).", "Together these used 3.6 vCPU-hours."]}}